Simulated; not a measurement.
{"formula": "Co2C", "space_group": "Pnnm", "property": "a calculation that gave no result", "of": {"calculation": "the phonons' Boltzmann equation", "settings": {"functional": "r2SCAN", "temperature": 300, "grain": 100}}, "method": {"name": "the phonons' Boltzmann equation, for the crystal as relaxed in r²SCAN", "program": "dft"}, "notes": ["The remaining notes are on the crystal's structure and ground state.", "r²SCAN puts the magnetic metals Cr, Fe and Co too low in energy beside many of their compounds, so one that has been made can seem unstable, most of all where that element is among its competing phases.", "r²SCAN can give a metal moments that are too large, or that the real one lacks, and can choose the wrong order."], "structure": {"cell": {"a": 4.293, "b": 4.41, "c": 2.855}, "sites": [["Co", "4g", 0.2591, 0.3469, 0], ["C", "2a", 0, 0, 0]], "relaxed_in": "r²SCAN", "starting_structure": "a measured one from the Crystallography Open Database"}, "ground_state": {"method": "r²SCAN", "program": "dft", "energy_above_hull_meV_per_atom": 251, "magnetic_order": "antiferromagnetic"}, "notes_on_the_results": {"notes": ["The conductivity isn't settled, since in 2 of the first 2 pairs of displaced supercells the electrons settled with other magnetic moments than the crystal's at rest. The supercells have other k-points and another smearing than the ground state, which can change a metal's moments too."]}, "run_times": {"this_calculation": ["Drawing of randomly displaced supercells: 1 s on 4 vCPUs (AMD EPYC).", "r²SCAN single point, 4 runs (spin-polarised): from 24 s (18 atoms, 120 k-points) to 59 s (30 atoms, 4×4×4 k-mesh) on 16 vCPUs (AMD EPYC), summing to 2.7 min.", "Together these used 43 vCPU-minutes."]}}